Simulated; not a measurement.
{"formula": "HfCoBC", "space_group": "P4/nmm", "property": "optical response and colour of a metal", "method": {"name": "r²SCAN", "program": "dft", "known_error": "In our tests on 21 metals, its reflectance near 633 nm missed the measured one by 4 percentage points in the median, but by 19 to 28 in copper, TiN and AuAl₂, and in an earlier test by 38 in VN."}, "notes": ["The spectrum is that of independent particles, without local fields or spin–orbit coupling. The free electrons' damping isn't calculated, but taken as 0.1 eV. The transitions between bands are smeared by 0.1 eV, and their lifetimes, which would smooth peaks and dips, are left out.", "A reflectance is a flat surface's at normal incidence, and the colour is that of its mirror reflection in daylight. They and ε are means over polarisations. The film is free-standing and has that mean ε, and the sunlight is AM1.5G. The sphere is far smaller than the wavelength, and a value for a range is a mean over photon energy.", "These are the figures of the magnetic order that is given, and can change much with that order. The plasma energy and colour can be far off if the moments are false.", "The lowest plasmon is taken as the first energy at which ε₁ rises through zero with an ε₂ under 2, or under 5 if that zero is sharp. The strongest peak of energy loss can lie far higher. Over 8 eV ε₁ often grazes zero, so the plasmon can be many eV wide, and another zero could have counted. Its energy hasn't been tested against measurement.", "The remaining notes are on the crystal's structure and ground state.", "r²SCAN puts the magnetic metals Cr, Fe and Co too low in energy beside many of their compounds, so one that has been made can seem unstable, most of all where that element is among its competing phases."], "caution": "The crystal's structure or ground state is in some doubt; see the notes after the results.", "values": {"unscreened_plasma_energy_of_free_electrons_eV": 3.03, "least_unscreened_plasma_energy_over_polarisations_eV": 2.9, "polarisation_of_plasmon_and_onset": "along c", "lowest_plasmon_eV": 9.75, "interband_onset_eV": null, "reflectance_percent": {"450 nm": 47, "550 nm": 51, "633 nm": 56, "650 nm": 56}, "permittivity_at_633_nm": {"ε1": -1.0, "ε2": 22}, "interband_ε2": {"0.5 eV": 30, "0.75 eV": 31, "1 eV": 31, "1.25 eV": 33, "1.5 eV": 30, "2 eV": 21, "3 eV": 12, "5 eV": 9.5}, "plasmonic_quality_−ε1/ε2_at_633_nm": 0.05, "colour_CIELAB": {"L*": 77, "a*": 1, "b*": 5, "C*": 5}, "sunlight_absorbed_by_an_opaque_piece_percent": 46, "daylight_through_a_10_nm_film_percent": 24, "width_of_hyperbolic_range_eV": 0.0, "absorption_of_a_small_sphere_in_water_um2_per_um3": {"400 to 700 nm": 16, "700 to 1350 nm": 4.3}, "mean_interband_ε2_from_800_to_2500_nm": 31}, "structure": {"origin_choice": 2, "cell": {"a": 3.336, "c": 7.407}, "sites": [["Hf", "2c", 0.25, 0.25, 0.3406], ["Co", "2a", 0.75, 0.25, 0], ["B", "2c", 0.25, 0.25, 0.8473], ["C", "2c", 0.25, 0.25, 0.6367]], "relaxed_in": "r²SCAN", "starting_structure": "a calculated one from the Alexandria database"}, "ground_state": {"method": "r²SCAN", "program": "dft", "energy_above_hull_meV_per_atom": 58, "magnetic_order": "ferromagnetic", "kind_of_order_is_decided_in_this_method": false}, "notes_on_the_results": {"notes": ["The free electrons' plasma energy is 3.03 eV (2.9 across c and 3.3 along c). The plasmon is given for light polarised along c, where the crystal conducts best. That polarisation's ε₁ first rises through zero at 0.48 eV, but with an ε₂ of 39 that is too damped to count as a plasmon. The lowest zero that is sharp, or has little loss, is the plasmon at 9.75 eV.", "For light polarised along c, the ε₂ of the transitions between bands is already over 1 at 0.3 eV, the lowest energy that is looked at, so no onset is given. A clear window, in which it stays under 1 just above the plasmon, is looked for only where the plasmon lies under 5 eV.", "At 633 nm, depending on the polarisation, it reflects 53% across c and 60% along c, a contrast of 7 points.", "The absorption of a small sphere of it in water has no strong, clear peak between 0.5 and 5 eV, but rises to 38 μm² per μm³ by 5 eV. The sphere's plasmon needs ε₁ near −3.5 and a small ε₂.", "From 2.11 eV to 4.27 eV, ε₁ is negative for one polarisation and positive for another, and that is the widest of several such stretches. But to count as hyperbolic it has to be larger in size than ε₂ in both, and no such range is 0.05 eV wide. Within that stretch it comes nearest at 3.67 eV, where ε is 2.9 + 8.9i across c and −2.6 + 8.1i along c.", "The remaining notes are on the crystal's structure and ground state.", "The magnetic order is undecided, since the lowest states are too close to rank with confidence. DFT often gives a metal weak moments that the real one lacks, so this one's may not be real."]}, "run_times": {"this_property": ["r²SCAN single point with independent-particle optics (8 atoms, 1,152 k-points, 101 bands, k·p interpolation between the k-points, spin-polarised): 2.5 min on 4 vCPUs (AMD EPYC)."]}}